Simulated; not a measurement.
{"formula": "Ag2HgI4", "space_group": "P-42m", "property": "point defect", "of": {"defect": "Ag vacancy"}, "method": {"name": "r²SCAN+rVV10 supercell at one k-point, searched from several starting structures in PBEsol, corrected for its size, and set against HSE06's band edges", "program": "VASP 6.6.1, with our DFT code for the band edges and the permittivity, and pydefect 0.10.1 for the correction"}, "notes": ["Charges from +1 to −1 were calculated, in a supercell of 56 atoms whose images lie 12.7 Å apart. There, at one mean-value k-point, away from Γ, VASP relaxed six defect structures with PBEsol, and then, with r²SCAN+rVV10, the best at each charge that the defect held. A relaxation stops, often at its first step in the second functional, once it is predicted to gain under 4 meV more in the first or 8 meV in the second, and that gain is counted. One that runs out of steps may have up to 50 meV left. The size correction (after Kumagai and Oba) uses a static permittivity of 8.7 to 9.2 by axis.", "The remaining notes are on the crystal's structure and ground state.", "r²SCAN+rVV10 puts Cu's and Ag's filled d levels too high, so such a compound's gap is typically 1 to 2 eV too narrow, and can close.", "With spin–orbit coupling a gap in r²SCAN+rVV10 is usually too narrow, so it needn't be nearer the real one than the gap without."], "caution": "Some of these results are doubtful; see the notes after them.", "structure": {"cell": {"a": 6.369, "c": 6.322}, "sites": [["Ag", "2e", 0.5, 0, 0], ["Hg", "1b", 0.5, 0.5, 0.5], ["I", "4n", 0.2319, 0.2319, 0.2668]], "relaxed_in": "r²SCAN+rVV10", "starting_structure": "a calculated one from the Materials Project"}, "values": {"host_band_gap_eV": 2.03, "stable_charges": [0, -1], "transition_levels": [{"charges": "0/-1", "above_valence_band_eV": 0.19, "below_conduction_band_eV": 1.84, "kind": "shallow acceptor"}], "formation_energy_with_fermi_level_at_valence_band_top_eV": {"0": 1.08, "-1": 1.27}, "formation_energy_with_fermi_level_in_mid_gap_eV": 0.26, "growth_for_these_energies": {"chemical_potentials_from_elements_at_0_K_eV": {"Ag": -0.13}, "in_equilibrium_with": ["the phases into which the crystal would decompose, in its place", "solid AgI from the Materials Project", "solid HgI₂ from the Materials Project", "solid HgI from the Materials Project"]}}, "ground_state": {"method": "r²SCAN+rVV10", "program": "our DFT code", "energy_above_hull_meV_per_atom": 9, "magnetic_order": "none"}, "notes_on_the_results": {"notes": ["Aligned by the mean electrostatic potential, HSE06's valence-band top lies 0.41 eV below r²SCAN+rVV10's, and its conduction-band bottom 0.28 eV above r²SCAN+rVV10's, whose gap is 1.34 eV with the supercell's settings. These values leave out spin–orbit coupling, which narrows the ground state's gap by 0.22 eV. Unless it is said below, a deep level stays put while those edges move, so its depth changes by that edge's shift.", "The level (0/−1) is shallow: no deeper state of its hole was found by a search that began in PBEsol, and a hydrogen-like model with a calculated band mass of 1.1 free-electron masses binds it by roughly 0.19 eV.", "At a charge of −1, its 4 nearest I (at first 2.82 Å away) move about 0.2 Å inwards.", "By these energies the crystal can't form from I₂ at 1000 K and 1 bar (−1.06 eV for I), so, of the growths that its competing phases allow, the one that needs the least of that gas is taken, whether or not it is the best. These energies put the crystal 9 meV per atom above its competing phases of other formulas, which is within the functional's error, so it is taken as level with them, which narrows the chemical potentials' range or fixes them.", "With the Fermi level less than 0.75 eV below the conduction-band bottom its energy is below zero, so it would form until it had pushed the Fermi level back.", "Another form of this crystal is 4 meV per atom lower, so this one may be unstable to a distortion that this supercell can't hold."], "on_the_method": {"known_error": "This sort of defect wasn't checked systematically, but donors' levels deeper than 0.1 eV were 0.4 eV from measured ones on average, and anion vacancies' 0.6 eV; formation energies were 0.5 eV off for Schottky and Frenkel pairs, nearly all in halides, and a like calculation of neutral oxygen vacancies was 0.8 eV off."}}, "run_times": {"this_property": ["Our DFT code, r²SCAN single point, 2 runs (7 atoms): 8 s (36 k-points) and 16 s (150 k-points) on 4 vCPUs (AMD EPYC).", "Our DFT code, r²SCAN single point with band energies, 2 runs (7 atoms, 36 k-points): 8 s (bands at 3 k-points) and 19 s (bands at 46 k-points) on 4 vCPUs (AMD EPYC).", "Our DFT code, HSE06 single point with band energies (7 atoms, 54 k-points, bands at 2 k-points): 78 s on 16 vCPUs (Intel Xeon).", "Our DFT code, r²SCAN single point with band energies (7 atoms, 5×5×5 k-mesh, bands at 4 k-points): 14 s on 4 vCPUs (Intel Xeon).", "Our DFT code, r²SCAN DFPT Γ-point phonons, permittivity and Born charges with their ground state (7 atoms, 5×5×5 k-mesh, further k-points of its own for the field's response): 60 s on 16 vCPUs (Intel Xeon).", "pydefect, finite-size charge corrections, 5 runs: 2 to 3 s each on 4 vCPUs, summing to 11 s.", "Its runs, timed or not, include those on the perfect crystal, and any on an element, but not those behind its hull of competing phases."]}}